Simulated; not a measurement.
{"formula": "Mo2Ni3Ge", "space_group": "P6_3/mmc", "property": "relaxed structure and formation energy", "method": {"name": "r²SCAN", "program": "dft", "known_error": "On magnetic metals in our tests, it missed measured formation enthalpies by 0.08 eV per atom and volumes by 2% on average. Its competing phases and elements may have used any of our builds. Put on one zero, their energies agreed within 0.13 meV per atom in nine of ten, but about one magnetic run in fifty ended in another state."}, "notes": ["A learned potential took the relaxation's first steps, and DFT finished it. No distortion of lower symmetry was looked for, except any that an order of spins or orbitals brings, so the crystal may be unstable against one.", "The hull is built from a list of measured and predicted phases of these elements, in the same method. Most of those were relaxed by a learned potential and then loosely by DFT, which in a few left the potential's cell as it was.", "In our tests the cohesive energies of 22 transition metals missed by 0.4 eV per atom on average, and a compound carries its elements' errors in proportion.", "The states at the Fermi level are averaged over about 0.1 eV.", "The formation energy is relative to bcc Mo, ferromagnetic fcc Ni and diamond Ge.", "Our list of phases has no other structure of this formula, so none was compared."], "caution": "Some of these results are doubtful; see the notes after them.", "values": {"formation_energy_eV_per_atom": -0.179, "energy_above_hull_meV_per_atom": 0, "cohesive_energy_eV_per_atom": 5.03, "band_gap_eV": 0.0, "states_at_fermi_level_per_eV_per_atom": 0.69, "unenhanced_sommerfeld_coefficient_mJ_per_K2_per_mol_of_atoms": 1.62, "density_g_per_cm3": 9.81, "volume_Å3_per_atom": 12.43, "magnetic_order": "antiferromagnetic", "kind_of_order_is_decided_in_this_method": false, "net_moment_μB_per_formula_unit": 0.0, "dimensions_of_bonding": 3, "is_polar": false, "nearest_neighbours_Å": {"Ni–Ni": 2.31, "Ni–Ge": 2.36, "Mo–Ni": 2.75}, "neighbours": {"Mo": "9 Ni (3 at 2.75 and 6 at 2.76 Å), 4 Mo (1 at 2.76 and 3 at 2.94 Å) and 3 Ge at 2.80 Å", "Ni": "4 Ni (2 at 2.31 and 2 at 2.46 Å), 2 Ge at 2.36 Å and 6 Mo (2 at 2.75 and 4 at 2.76 Å) [icosahedron]", "Ge": "6 Ni at 2.36 Å and 6 Mo at 2.80 Å [icosahedron]"}, "shortest_distances_of_other_pairs_Å": {"Ge–Ge": 3.78}, "lowest_mixture_of_other_formulas": [{"formula": "Ni3Ge", "space_group": "Pm-3m", "share_of_atoms": 0.667, "formation_energy_eV_per_atom": -0.244, "structure_is_from": "the Materials Project"}, {"formula": "Mo", "share_of_atoms": 0.333}], "energy_above_that_mixture_meV_per_atom": -16}, "structure": {"cell": {"a": 4.771, "c": 7.563}, "sites": [["Mo", "4f", "1/3", "2/3", 0.0678], ["Ni", "6h", 0.8284, 0.6568, 0.25], ["Ge", "2a", 0, 0, 0]], "relaxed_in": "r²SCAN", "before_relaxation": {"source": "a calculated one, made by putting other elements into a structure from the Materials Project or the Crystallography Open Database and relaxing it with the learned potential PET-OMat", "space_group": "P6_3/mmc", "cell": {"a": 4.796, "c": 7.595}, "sites": [["Mo", "4f", "1/3", "2/3", 0.0661], ["Ni", "6h", 0.8282, 0.6564, 0.25], ["Ge", "2a", 0, 0, 0]]}}, "notes_on_the_results": {"notes": ["The relaxed crystal is itself among the listed phases, one built by analogy with a form of Mo₂Ni₃Si.", "The magnetic order is undecided, since the lowest states are too close to rank with confidence. DFT often gives a metal weak moments that the real one lacks, so this one's may not be real."]}, "run_times": {"relaxation_and_ground_state": ["r²SCAN single point, 22 runs: from 5 s (12 atoms, 320 k-points, light settings) to 2.4 min (24 atoms, 484 k-points, spin-polarised) on 4 vCPUs, summing to 16 min.", "r²SCAN relaxation, 2 runs (spin-polarised): 24 s (12 atoms, 320 k-points, 5 steps) and 2.2 min (24 atoms, 144 k-points, 6 steps) on 4 vCPUs (Intel Xeon 6975P-C).", "r²SCAN relaxation (24 atoms, 484 k-points, spin-polarised, 4 steps): 58 s on 16 vCPUs (AMD EPYC).", "r²SCAN single point with band energies (24 atoms, 484 k-points, bands at 116 k-points, spin-polarised): 87 s on 16 vCPUs (AMD EPYC).", "Together these used 1.9 vCPU-hours."]}}